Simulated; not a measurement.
{"material": "amorphous Al₀.₇Si₀.₃O₁.₂N₀.₃ on 4H-SiC", "family": "amorphous insulators on GaN and silicon carbide", "design": {"channel": "4H-SiC", "host": "Al", "guest": "Si", "share": 0.3, "nitrogen": 0.2}, "what": "one periodic stack of amorphous Al₀.₇Si₀.₃O₁.₂N₀.₃ and 4H-SiC(0001), with two interfaces", "formula": "Al32C120H24N16O64Si134", "method": "Quenched from the melt with the learned potential PET-MAD, and partly relaxed in r²SCAN with the channel's inner planes held. The barriers use this stack's line-up, HSE06 edges for the channel, and dielectric-dependent PBE0 edges for the vibrating glass. The channel is two mirrored halves, whose backs are capped with hydrogen and face each other across a gap.", "check_against_measurements": {"summary": "Barriers for holes were compared with 18 photoemission values from three groups, mostly of simple oxides on GaN. A change of insulator within one group's values was 0.63 eV off, against 1.03 eV for predicting no change, but among the metal oxides alone it was hardly better than predicting no change. Barriers for electrons failed the same check (1.6 eV off, no better than no change), and oxynitrides, the interface's own dipole and the other properties are unchecked.", "properties": {"barrier for holes": {"bar": "missed, with an error in a change of 0.63 eV, where 0.5 was allowed and predicting no change gives 1.03", "least_change_taken_as_resolved": "0.65 eV"}}, "failed": {"barrier for electrons": "an error in a change of 1.63 eV, against a bar of 0.50 and 1.60 for predicting no change"}}, "known_limit": "Against 12 measured cases on GaN and SiC, ten of this method's conduction edges were within about 0.8 eV, as often high as low. MgO's was about 3 eV too low, and that of an oxide of Al and Ti 1.5 eV too high. So a change in the barrier for electrons between insulators was no better than predicting none.", "caveats": ["By our own rule, a cell is partly crystallised if its cations' strongest Bragg peak is over half a perfect crystal's. Glassy ones have 0.15 to 0.4 of it, and some lie between.", "The hybrid's gaps of these glasses can miss those of real films by about 2 eV either way. Silica's is 9.9 eV against a measured 8.9 (Afanas'ev and Stesmans, 2000), and MgO's barriers on GaN are 2.3 eV for holes and 0.1 for electrons, against a measured 1.2 and 2.8 (Supardan and colleagues, 2019)."], "against_photoemission": "This very pair wasn't compared. In the check's Al₂O₃ on 4H-SiC, the insulator's conduction edge over the channel's valence edge is 0.82 eV below one group's measured value, and the barrier for holes is 0.71 eV above one group's measured value. Nitrogen moves the valence edge, and this design may miss by another amount.", "quench_ps": 13.8, "partly_crystallised": false, "strongest_bragg_peak_of_the_cations": 0.187, "barriers_ev": {"electrons": 1.536, "holes": 1.803}, "r2scan_gap_at_one_k_point_ev": 2.522, "largest_force_left_ev_angstrom": 0.114, "structure_from_learned_potential": {"lattice_angstrom": [[9.228, 5.328, 0.0], [-9.228, 5.328, 0.0], [0.0, 0.0, 44.525]], "sites_fractional": [["Si", 0.0056, 0.5032, 0.6151], ["Si", 0.1689, 0.8334, 0.6168], ["Si", 0.0032, 0.0043, 0.6129], ["Si", 0.1732, 0.3345, 0.6153], ["Si", 0.3414, 0.6753, 0.6157], ["Si", 0.3333, 0.1659, 0.6149], ["Si", 0.505, 0.5044, 0.6167], ["Si", 0.6727, 0.84, 0.6149], ["Si", 0.5065, 0.0104, 0.6172], ["Si", 0.6815, 0.3446, 0.6189], ["Si", 0.84, 0.6737, 0.6144], ["Si", 0.8376, 0.1687, 0.6143], ["C", 0.1714, 0.6688, 0.6016], ["C", 0.3361, 0.0005, 0.6022], ["C", 0.171, 0.1703, 0.5995], ["C", 0.3379, 0.5043, 0.6025], ["C", 0.5065, 0.8417, 0.602], ["C", 0.5073, 0.336, 0.6042], ["C", 0.6696, 0.6709, 0.6017], ["C", 0.8361, 0.0039, 0.5998], ["C", 0.6742, 0.1757, 0.6026], ["C", 0.8398, 0.5051, 0.6012], ["C", 0.0059, 0.8382, 0.6009], ["C", 0.0049, 0.3355, 0.6021], ["Si", 0.1673, 0.6671, 0.5591], ["Si", 0.3334, 0.9996, 0.5594], ["Si", 0.1674, 0.1672, 0.5581], ["Si", 0.3342, 0.5007, 0.5593], ["Si", 0.5009, 0.835, 0.5593], ["Si", 0.502, 0.3339, 0.56], ["Si", 0.6667, 0.6673, 0.5591], ["Si", 0.8334, 0.0006, 0.5581], ["Si", 0.6677, 0.1687, 0.5594], ["Si", 0.8339, 0.5002, 0.559], ["Si", 0.0014, 0.8341, 0.5587], ["Si", 0.0008, 0.3335, 0.5589], ["C", 0.1667, 0.5, 0.5449], ["C", 0.3333, 0.8333, 0.5449], ["C", 0.1667, 1.0, 0.5449], ["C", 0.3333, 0.3333, 0.5449], ["C", 0.5, 0.6667, 0.5449], ["C", 0.5, 0.1667, 0.5449], ["C", 0.6667, 0.5, 0.5449], ["C", 0.8333, 0.8333, 0.5449], ["C", 0.6667, 1.0, 0.5449], ["C", 0.8333, 0.3333, 0.5449], ["C", 0.0, 0.6667, 0.5449], ["C", 0.0, 0.1667, 0.5449], ["Si", 0.1667, 0.5, 0.5024], ["Si", 0.3333, 0.8333, 0.5024], ["Si", 0.1667, 1.0, 0.5024], ["Si", 0.3333, 0.3333, 0.5024], ["Si", 0.5, 0.6667, 0.5024], ["Si", 0.5, 0.1667, 0.5024], ["Si", 0.6667, 0.5, 0.5024], ["Si", 0.8333, 0.8333, 0.5024], ["Si", 0.6667, 1.0, 0.5024], ["Si", 0.8333, 0.3333, 0.5024], ["Si", 0.0, 0.6667, 0.5024], ["Si", 0.0, 0.1667, 0.5024], ["C", 0.1667, 0.6667, 0.4882], ["C", 0.3333, 0.0, 0.4882], ["C", 0.1667, 0.1667, 0.4882], ["C", 0.3333, 0.5, 0.4882], ["C", 0.5, 0.8333, 0.4882], ["C", 0.5, 0.3333, 0.4882], ["C", 0.6667, 0.6667, 0.4882], ["C", 0.8333, 0.0, 0.4882], ["C", 0.6667, 0.1667, 0.4882], ["C", 0.8333, 0.5, 0.4882], ["C", 0.0, 0.8333, 0.4882], ["C", 0.0, 0.3333, 0.4882], ["Si", 0.1667, 0.6667, 0.4458], ["Si", 0.3333, 0.0, 0.4458], ["Si", 0.1667, 0.1667, 0.4458], ["Si", 0.3333, 0.5, 0.4458], ["Si", 0.5, 0.8333, 0.4458], ["Si", 0.5, 0.3333, 0.4458], ["Si", 0.6667, 0.6667, 0.4458], ["Si", 0.8333, 0.0, 0.4458], ["Si", 0.6667, 0.1667, 0.4458], ["Si", 0.8333, 0.5, 0.4458], ["Si", 0.0, 0.8333, 0.4458], ["Si", 0.0, 0.3333, 0.4458], ["C", 1.0, 0.5, 0.4318], ["C", 0.1667, 0.8333, 0.4318], ["C", 0.0, 0.0, 0.4318], ["C", 0.1667, 0.3333, 0.4318], ["C", 0.3333, 0.6667, 0.4318], ["C", 0.3333, 0.1667, 0.4318], ["C", 0.5, 0.5, 0.4318], ["C", 0.6667, 0.8333, 0.4318], ["C", 0.5, 1.0, 0.4318], ["C", 0.6667, 0.3333, 0.4318], ["C", 0.8333, 0.6667, 0.4318], ["C", 0.8333, 0.1667, 0.4318], ["Si", 1.0, 0.5, 0.3893], ["Si", 0.1667, 0.8333, 0.3893], ["Si", 0.0, 0.0, 0.3893], ["Si", 0.1667, 0.3333, 0.3893], ["Si", 0.3333, 0.6667, 0.3893], ["Si", 0.3333, 0.1667, 0.3893], ["Si", 0.5, 0.5, 0.3893], ["Si", 0.6667, 0.8333, 0.3893], ["Si", 0.5, 1.0, 0.3893], ["Si", 0.6667, 0.3333, 0.3893], ["Si", 0.8333, 0.6667, 0.3893], ["Si", 0.8333, 0.1667, 0.3893], ["C", 0.1667, 0.6667, 0.3751], ["C", 0.3333, 0.0, 0.3751], ["C", 0.1667, 0.1667, 0.3751], ["C", 0.3333, 0.5, 0.3751], ["C", 0.5, 0.8333, 0.3751], ["C", 0.5, 0.3333, 0.3751], ["C", 0.6667, 0.6667, 0.3751], ["C", 0.8333, 0.0, 0.3751], ["C", 0.6667, 0.1667, 0.3751], ["C", 0.8333, 0.5, 0.3751], ["C", 0.0, 0.8333, 0.3751], ["C", 0.0, 0.3333, 0.3751], ["H", 0.1667, 0.6667, 0.3511], ["H", 0.3333, 0.0, 0.3511], ["H", 0.1667, 0.1667, 0.3511], ["H", 0.3333, 0.5, 0.3511], ["H", 0.5, 0.8333, 0.3511], ["H", 0.5, 0.3333, 0.3511], ["H", 0.6667, 0.6667, 0.3511], ["H", 0.8333, 0.0, 0.3511], ["H", 0.6667, 0.1667, 0.3511], ["H", 0.8333, 0.5, 0.3511], ["H", 0.0, 0.8333, 0.3511], ["H", 0.0, 0.3333, 0.3511], ["Si", 0.9913, 0.5019, 0.0006], ["Si", 0.1634, 0.838, 0.0008], ["Si", 0.0063, 0.0204, 0.9958], ["Si", 0.1725, 0.3436, 0.998], ["Si", 0.3299, 0.6708, 0.0015], ["Si", 0.3346, 0.1765, 0.9987], ["Si", 0.5073, 0.5047, 0.9991], ["Si", 0.6638, 0.835, 0.9999], ["Si", 0.4951, 0.0003, 0.0009], ["Si", 0.6595, 0.3297, 0.0019], ["Si", 0.8322, 0.6766, 0.0019], ["Si", 0.8326, 0.1692, 0.9999], ["C", 0.1614, 0.6684, 0.0143], ["C", 0.3309, 0.0057, 0.0136], ["C", 0.1713, 0.1776, 0.0136], ["C", 0.3383, 0.5072, 0.0129], ["C", 0.4973, 0.8356, 0.0144], ["C", 0.4988, 0.3371, 0.0146], ["C", 0.6657, 0.671, 0.0151], ["C", 0.8328, 0.003, 0.0128], ["C", 0.6647, 0.1656, 0.0146], ["C", 0.8276, 0.5031, 0.0145], ["C", 0.0011, 0.844, 0.0129], ["C", 0.0015, 0.3386, 0.0127], ["Si", 0.1654, 0.6666, 0.057], ["Si", 0.3327, 0.0015, 0.0565], ["Si", 0.1674, 0.1686, 0.0559], ["Si", 0.3344, 0.5009, 0.0562], ["Si", 0.4999, 0.8336, 0.0569], ["Si", 0.4993, 0.334, 0.0568], ["Si", 0.6662, 0.6671, 0.057], ["Si", 0.8338, 0.0005, 0.0558], ["Si", 0.6663, 0.1658, 0.0569], ["Si", 0.8323, 0.5005, 0.057], ["Si", 0.0006, 0.8364, 0.0561], ["Si", 0.0007, 0.334, 0.0561], ["C", 0.1667, 0.5, 0.0706], ["C", 0.3333, 0.8333, 0.0706], ["C", 0.1667, 1.0, 0.0706], ["C", 0.3333, 0.3333, 0.0706], ["C", 0.5, 0.6667, 0.0706], ["C", 0.5, 0.1667, 0.0706], ["C", 0.6667, 0.5, 0.0706], ["C", 0.8333, 0.8333, 0.0706], ["C", 0.6667, 1.0, 0.0706], ["C", 0.8333, 0.3333, 0.0706], ["C", 0.0, 0.6667, 0.0706], ["C", 0.0, 0.1667, 0.0706], ["Si", 0.1667, 0.5, 0.1131], ["Si", 0.3333, 0.8333, 0.1131], ["Si", 0.1667, 1.0, 0.1131], ["Si", 0.3333, 0.3333, 0.1131], ["Si", 0.5, 0.6667, 0.1131], ["Si", 0.5, 0.1667, 0.1131], ["Si", 0.6667, 0.5, 0.1131], ["Si", 0.8333, 0.8333, 0.1131], ["Si", 0.6667, 1.0, 0.1131], ["Si", 0.8333, 0.3333, 0.1131], ["Si", 0.0, 0.6667, 0.1131], ["Si", 0.0, 0.1667, 0.1131], ["C", 0.1667, 0.6667, 0.1273], ["C", 0.3333, 0.0, 0.1273], ["C", 0.1667, 0.1667, 0.1273], ["C", 0.3333, 0.5, 0.1273], ["C", 0.5, 0.8333, 0.1273], ["C", 0.5, 0.3333, 0.1273], ["C", 0.6667, 0.6667, 0.1273], ["C", 0.8333, 0.0, 0.1273], ["C", 0.6667, 0.1667, 0.1273], ["C", 0.8333, 0.5, 0.1273], ["C", 0.0, 0.8333, 0.1273], ["C", 0.0, 0.3333, 0.1273], ["Si", 0.1667, 0.6667, 0.1697], ["Si", 0.3333, 0.0, 0.1697], ["Si", 0.1667, 0.1667, 0.1697], ["Si", 0.3333, 0.5, 0.1697], ["Si", 0.5, 0.8333, 0.1697], ["Si", 0.5, 0.3333, 0.1697], ["Si", 0.6667, 0.6667, 0.1697], ["Si", 0.8333, 0.0, 0.1697], ["Si", 0.6667, 0.1667, 0.1697], ["Si", 0.8333, 0.5, 0.1697], ["Si", 0.0, 0.8333, 0.1697], ["Si", 0.0, 0.3333, 0.1697], ["C", 1.0, 0.5, 0.1837], ["C", 0.1667, 0.8333, 0.1837], ["C", 0.0, 0.0, 0.1837], ["C", 0.1667, 0.3333, 0.1837], ["C", 0.3333, 0.6667, 0.1837], ["C", 0.3333, 0.1667, 0.1837], ["C", 0.5, 0.5, 0.1837], ["C", 0.6667, 0.8333, 0.1837], ["C", 0.5, 1.0, 0.1837], ["C", 0.6667, 0.3333, 0.1837], ["C", 0.8333, 0.6667, 0.1837], ["C", 0.8333, 0.1667, 0.1837], ["Si", 1.0, 0.5, 0.2262], ["Si", 0.1667, 0.8333, 0.2262], ["Si", 0.0, 0.0, 0.2262], ["Si", 0.1667, 0.3333, 0.2262], ["Si", 0.3333, 0.6667, 0.2262], ["Si", 0.3333, 0.1667, 0.2262], ["Si", 0.5, 0.5, 0.2262], ["Si", 0.6667, 0.8333, 0.2262], ["Si", 0.5, 1.0, 0.2262], ["Si", 0.6667, 0.3333, 0.2262], ["Si", 0.8333, 0.6667, 0.2262], ["Si", 0.8333, 0.1667, 0.2262], ["C", 0.1667, 0.6667, 0.2404], ["C", 0.3333, 0.0, 0.2404], ["C", 0.1667, 0.1667, 0.2404], ["C", 0.3333, 0.5, 0.2404], ["C", 0.5, 0.8333, 0.2404], ["C", 0.5, 0.3333, 0.2404], ["C", 0.6667, 0.6667, 0.2404], ["C", 0.8333, 0.0, 0.2404], ["C", 0.6667, 0.1667, 0.2404], ["C", 0.8333, 0.5, 0.2404], ["C", 0.0, 0.8333, 0.2404], ["C", 0.0, 0.3333, 0.2404], ["H", 0.1667, 0.6667, 0.2644], ["H", 0.3333, 0.0, 0.2644], ["H", 0.1667, 0.1667, 0.2644], ["H", 0.3333, 0.5, 0.2644], ["H", 0.5, 0.8333, 0.2644], ["H", 0.5, 0.3333, 0.2644], ["H", 0.6667, 0.6667, 0.2644], ["H", 0.8333, 0.0, 0.2644], ["H", 0.6667, 0.1667, 0.2644], ["H", 0.8333, 0.5, 0.2644], ["H", 0.0, 0.8333, 0.2644], ["H", 0.0, 0.3333, 0.2644], ["O", 0.3536, 0.6939, 0.6519], ["O", 0.2092, 0.6504, 0.7009], ["O", 0.8892, 0.9352, 0.8612], ["O", 0.213, 0.4113, 0.751], ["N", 0.0698, 0.2337, 0.9069], ["Al", 0.084, 0.6583, 0.6758], ["O", 0.9354, 0.6096, 0.7009], ["O", 0.8519, 0.0015, 0.7025], ["O", 0.7042, 0.2063, 0.7051], ["O", 0.0897, 0.4933, 0.9139], ["O", 0.4644, 0.9705, 0.9644], ["Al", 0.9192, 0.6186, 0.9413], ["N", 0.9972, 0.0233, 0.6512], ["O", 0.6607, 0.2113, 0.8516], ["Al", 0.2144, 0.8369, 0.8505], ["O", 0.98, 0.863, 0.7414], ["Si", 0.7336, 0.2497, 0.7421], ["Al", 0.1786, 0.5205, 0.8491], ["Al", 0.6449, 0.1349, 0.8909], ["O", 0.3212, 0.8313, 0.9142], ["Al", 0.186, 0.4682, 0.713], ["O", 0.3946, 0.0778, 0.7079], ["O", 0.577, 0.4168, 0.8091], ["O", 0.2744, 0.3395, 0.7972], ["N", 0.314, 0.1907, 0.7531], ["O", 0.3914, 0.621, 0.9119], ["O", 0.1814, 0.0591, 0.9056], ["O", 0.1581, 0.8105, 0.653], ["Al", 0.7135, 0.8526, 0.8802], ["Si", 0.8663, 0.0817, 0.777], ["O", 0.3631, 0.0129, 0.8622], ["O", 0.5237, 0.1808, 0.9104], ["Si", 0.1591, 0.1587, 0.6653], ["Al", 0.495, 0.0795, 0.8338], ["O", 0.4008, 0.1369, 0.8074], ["Si", 0.4949, 0.5028, 0.6902], ["Al", 0.2825, 0.7893, 0.7816], ["O", 0.2018, 0.3774, 0.9611], ["O", 0.6609, 0.5789, 0.7015], ["Al", 0.014, 0.604, 0.7986], ["O", 0.1951, 0.1666, 0.8457], ["O", 0.5117, 0.5092, 0.653], ["O", 0.1758, 0.3132, 0.6522], ["Al", 0.4223, 0.7806, 0.8895], ["Si", 0.9912, 0.3336, 0.8981], ["N", 0.5389, 0.7223, 0.8577], ["O", 0.5118, 0.9352, 0.823], ["O", 0.0214, 0.9307, 0.8011], ["O", 0.1693, 0.8235, 0.963], ["Si", 0.9089, 0.8284, 0.7756], ["Al", 0.6695, 0.6825, 0.9436], ["Al", 0.5258, 0.3327, 0.9353], ["Al", 0.2138, 0.2708, 0.8798], ["Al", 0.3742, 0.1562, 0.8877], ["O", 0.2875, 0.4439, 0.8613], ["Al", 0.9976, 0.9115, 0.8948], ["O", 0.309, 0.6799, 0.9632], ["O", 0.8298, 0.1823, 0.963], ["O", 0.7243, 0.3728, 0.6572], ["Al", 0.5212, 0.0445, 0.6915], ["O", 0.0331, 0.1389, 0.7591], ["N", 0.0918, 0.4783, 0.8104], ["Al", 0.9187, 0.3236, 0.8236], ["O", 0.9407, 0.7247, 0.9084], ["O", 0.8485, 0.4234, 0.7478], ["O", 0.838, 0.1585, 0.6536], ["Al", 0.2479, 0.5018, 0.7887], ["N", 0.0291, 0.0724, 0.9597], ["O", 0.5193, 0.0412, 0.6525], ["O", 0.65, 0.8128, 0.9637], ["Al", 0.2413, 0.5238, 0.9357], ["Al", 0.71, 0.4359, 0.7818], ["Al", 0.7733, 0.5514, 0.6784], ["O", 0.4883, 0.8702, 0.6998], ["O", 0.6981, 0.8686, 0.6517], ["Al", 0.9059, 0.0981, 0.933], ["O", 0.0774, 0.87, 0.8612], ["Si", 0.3301, 0.181, 0.7143], ["N", 0.5983, 0.2481, 0.7623], ["O", 0.831, 0.6892, 0.9645], ["N", 0.3829, 0.5619, 0.7011], ["Al", 0.951, 0.6197, 0.7414], ["O", 0.8895, 0.1577, 0.8092], ["N", 0.3743, 0.3311, 0.9079], ["O", 0.7871, 0.1413, 0.7552], ["O", 0.2968, 0.1509, 0.6509], ["O", 0.6407, 0.2993, 0.9656], ["N", 0.6586, 0.6518, 0.9021], ["Si", 0.8416, 0.0019, 0.6671], ["O", 0.3687, 0.9588, 0.7651], ["Si", 0.422, 0.127, 0.7701], ["O", 0.803, 0.907, 0.7747], ["Al", 0.38, 0.287, 0.8232], ["O", 0.3483, 0.2027, 0.9617], ["Al", 0.1997, 0.1952, 0.9362], ["O", 0.003, 0.495, 0.6526], ["N", 0.7511, 0.4652, 0.923], ["Al", 0.0409, 0.9844, 0.8379], ["Si", 0.4456, 0.7621, 0.8306], ["O", 0.9979, 0.3736, 0.8617], ["N", 0.86, 0.643, 0.7771], ["O", 0.8468, 0.6765, 0.6503], ["O", 0.4339, 0.3372, 0.7], ["Al", 0.9979, 0.0188, 0.7238], ["Al", 0.464, 0.546, 0.885], ["O", 0.7807, 0.5414, 0.8618], ["Si", 0.7741, 0.5862, 0.8955], ["N", 0.8193, 0.2307, 0.9098], ["Al", 0.7924, 0.324, 0.9422], ["O", 0.9585, 0.4978, 0.9633], ["O", 0.1607, 0.7764, 0.8123], ["Si", 0.3807, 0.7107, 0.6883], ["O", 0.8229, 0.4185, 0.8125], ["N", 0.1606, 0.1368, 0.7025], ["O", 0.0087, 0.3567, 0.702], ["O", 0.1144, 0.6588, 0.7612], ["N", 0.3776, 0.6887, 0.7957], ["O", 0.8422, 0.9291, 0.9138], ["Al", 0.8642, 0.3145, 0.678], ["O", 0.4762, 0.301, 0.8571], ["Al", 0.6644, 0.3881, 0.8419], ["Si", 0.2109, 0.2615, 0.7642], ["Si", 0.3212, 0.8387, 0.949], ["O", 0.5377, 0.508, 0.962], ["O", 0.6015, 0.9489, 0.8904], ["N", 0.2898, 0.716, 0.857]]}, "structure_after_r2scan": {"lattice_angstrom": [[9.228, 5.328, 0.0], [-9.228, 5.328, 0.0], [0.0, 0.0, 44.525]], "sites_fractional": [["Si", 0.0026, 0.498, 0.615], ["Si", 0.1655, 0.8276, 0.6171], ["Si", 0.0001, 0.9993, 0.6127], ["Si", 0.1702, 0.3297, 0.6156], ["Si", 0.3384, 0.6697, 0.6157], ["Si", 0.3302, 0.1611, 0.6149], ["Si", 0.5014, 0.4988, 0.617], ["Si", 0.6694, 0.8349, 0.6146], ["Si", 0.5029, 0.0044, 0.6168], ["Si", 0.6776, 0.3387, 0.6186], ["Si", 0.8365, 0.6684, 0.6148], ["Si", 0.8345, 0.1632, 0.6142], ["C", 0.169, 0.6642, 0.6016], ["C", 0.333, 0.9961, 0.6022], ["C", 0.1685, 0.1662, 0.5995], ["C", 0.3354, 0.4998, 0.6026], ["C", 0.5032, 0.8366, 0.6019], ["C", 0.504, 0.3314, 0.6041], ["C", 0.6666, 0.6658, 0.6019], ["C", 0.8333, 0.9994, 0.5996], ["C", 0.6713, 0.1706, 0.6025], ["C", 0.837, 0.5008, 0.6013], ["C", 0.0029, 0.8333, 0.6011], ["C", 0.0022, 0.3307, 0.6022], ["Si", 0.167, 0.6664, 0.5592], ["Si", 0.3327, 0.9986, 0.5595], ["Si", 0.167, 0.1667, 0.5582], ["Si", 0.3337, 0.4998, 0.5595], ["Si", 0.5004, 0.8341, 0.5593], ["Si", 0.5014, 0.333, 0.56], ["Si", 0.6661, 0.6663, 0.5592], ["Si", 0.8329, 1.0, 0.558], ["Si", 0.6674, 0.168, 0.5594], ["Si", 0.8335, 0.4997, 0.5591], ["Si", 0.001, 0.8333, 0.5589], ["Si", 0.0004, 0.3327, 0.5591], ["C", 0.1667, 0.5, 0.5449], ["C", 0.3333, 0.8333, 0.5449], ["C", 0.1667, 1.0, 0.5449], ["C", 0.3333, 0.3333, 0.5449], ["C", 0.5, 0.6667, 0.5449], ["C", 0.5, 0.1667, 0.5449], ["C", 0.6667, 0.5, 0.5449], ["C", 0.8333, 0.8333, 0.5449], ["C", 0.6667, 1.0, 0.5449], ["C", 0.8333, 0.3333, 0.5449], ["C", 0.0, 0.6667, 0.5449], ["C", 0.0, 0.1667, 0.5449], ["Si", 0.1667, 0.5, 0.5024], ["Si", 0.3333, 0.8333, 0.5024], ["Si", 0.1667, 1.0, 0.5024], ["Si", 0.3333, 0.3333, 0.5024], ["Si", 0.5, 0.6667, 0.5024], ["Si", 0.5, 0.1667, 0.5024], ["Si", 0.6667, 0.5, 0.5024], ["Si", 0.8333, 0.8333, 0.5024], ["Si", 0.6667, 1.0, 0.5024], ["Si", 0.8333, 0.3333, 0.5024], ["Si", 0.0, 0.6667, 0.5024], ["Si", 0.0, 0.1667, 0.5024], ["C", 0.1667, 0.6667, 0.4882], ["C", 0.3333, 0.0, 0.4882], ["C", 0.1667, 0.1667, 0.4882], ["C", 0.3333, 0.5, 0.4882], ["C", 0.5, 0.8333, 0.4882], ["C", 0.5, 0.3333, 0.4882], ["C", 0.6667, 0.6667, 0.4882], ["C", 0.8333, 0.0, 0.4882], ["C", 0.6667, 0.1667, 0.4882], ["C", 0.8333, 0.5, 0.4882], ["C", 0.0, 0.8333, 0.4882], ["C", 0.0, 0.3333, 0.4882], ["Si", 0.1667, 0.6667, 0.4458], ["Si", 0.3333, 0.0, 0.4458], ["Si", 0.1667, 0.1667, 0.4458], ["Si", 0.3333, 0.5, 0.4458], ["Si", 0.5, 0.8333, 0.4458], ["Si", 0.5, 0.3333, 0.4458], ["Si", 0.6667, 0.6667, 0.4458], ["Si", 0.8333, 0.0, 0.4458], ["Si", 0.6667, 0.1667, 0.4458], ["Si", 0.8333, 0.5, 0.4458], ["Si", 0.0, 0.8333, 0.4458], ["Si", 0.0, 0.3333, 0.4458], ["C", 1.0, 0.5, 0.4318], ["C", 0.1667, 0.8333, 0.4318], ["C", 0.0, 0.0, 0.4318], ["C", 0.1667, 0.3333, 0.4318], ["C", 0.3333, 0.6667, 0.4318], ["C", 0.3333, 0.1667, 0.4318], ["C", 0.5, 0.5, 0.4318], ["C", 0.6667, 0.8333, 0.4318], ["C", 0.5, 1.0, 0.4318], ["C", 0.6667, 0.3333, 0.4318], ["C", 0.8333, 0.6667, 0.4318], ["C", 0.8333, 0.1667, 0.4318], ["Si", 1.0, 0.5, 0.3893], ["Si", 0.1667, 0.8333, 0.3893], ["Si", 0.0, 0.0, 0.3893], ["Si", 0.1667, 0.3333, 0.3893], ["Si", 0.3333, 0.6667, 0.3893], ["Si", 0.3333, 0.1667, 0.3893], ["Si", 0.5, 0.5, 0.3893], ["Si", 0.6667, 0.8333, 0.3893], ["Si", 0.5, 1.0, 0.3893], ["Si", 0.6667, 0.3333, 0.3893], ["Si", 0.8333, 0.6667, 0.3893], ["Si", 0.8333, 0.1667, 0.3893], ["C", 0.1667, 0.6667, 0.3751], ["C", 0.3333, 0.0, 0.3751], ["C", 0.1667, 0.1667, 0.3751], ["C", 0.3333, 0.5, 0.3751], ["C", 0.5, 0.8333, 0.3751], ["C", 0.5, 0.3333, 0.3751], ["C", 0.6667, 0.6667, 0.3751], ["C", 0.8333, 0.0, 0.3751], ["C", 0.6667, 0.1667, 0.3751], ["C", 0.8333, 0.5, 0.3751], ["C", 0.0, 0.8333, 0.3751], ["C", 0.0, 0.3333, 0.3751], ["H", 0.1667, 0.6667, 0.3511], ["H", 0.3333, 0.0, 0.3511], ["H", 0.1667, 0.1667, 0.3511], ["H", 0.3333, 0.5, 0.3511], ["H", 0.5, 0.8333, 0.3511], ["H", 0.5, 0.3333, 0.3511], ["H", 0.6667, 0.6667, 0.3511], ["H", 0.8333, 0.0, 0.3511], ["H", 0.6667, 0.1667, 0.3511], ["H", 0.8333, 0.5, 0.3511], ["H", 0.0, 0.8333, 0.3511], ["H", 0.0, 0.3333, 0.3511], ["Si", 0.9892, 0.4967, 0.0004], ["Si", 0.1635, 0.8338, 0.0006], ["Si", 0.003, 0.0123, 0.9964], ["Si", 0.1695, 0.3377, 0.9981], ["Si", 0.3278, 0.6648, 0.0015], ["Si", 0.3325, 0.171, 0.9989], ["Si", 0.5065, 0.5024, 0.9982], ["Si", 0.6622, 0.8308, 0.0001], ["Si", 0.4938, 0.9951, 0.0007], ["Si", 0.6565, 0.324, 0.0018], ["Si", 0.8304, 0.671, 0.0014], ["Si", 0.8306, 0.1641, 0.0004], ["C", 0.1598, 0.6638, 0.0142], ["C", 0.3305, 0.0021, 0.0137], ["C", 0.1687, 0.172, 0.0136], ["C", 0.3363, 0.5024, 0.0128], ["C", 0.4955, 0.8308, 0.0145], ["C", 0.497, 0.3338, 0.0142], ["C", 0.6652, 0.6676, 0.015], ["C", 0.831, 0.9987, 0.0133], ["C", 0.663, 0.1613, 0.0148], ["C", 0.8253, 0.4983, 0.0142], ["C", 0.9997, 0.8381, 0.0128], ["C", 0.9994, 0.3342, 0.0129], ["Si", 0.1649, 0.6657, 0.0567], ["Si", 0.3326, 0.0009, 0.0563], ["Si", 0.1671, 0.1677, 0.0559], ["Si", 0.3344, 0.5002, 0.056], ["Si", 0.4995, 0.8328, 0.0568], ["Si", 0.499, 0.3336, 0.0565], ["Si", 0.6661, 0.6665, 0.0568], ["Si", 0.8333, 0.9995, 0.0559], ["Si", 0.6657, 0.1648, 0.0569], ["Si", 0.8316, 0.4996, 0.0567], ["Si", 0.0003, 0.8351, 0.0559], ["Si", 0.0005, 0.3334, 0.056], ["C", 0.1667, 0.5, 0.0706], ["C", 0.3333, 0.8333, 0.0706], ["C", 0.1667, 1.0, 0.0706], ["C", 0.3333, 0.3333, 0.0706], ["C", 0.5, 0.6667, 0.0706], ["C", 0.5, 0.1667, 0.0706], ["C", 0.6667, 0.5, 0.0706], ["C", 0.8333, 0.8333, 0.0706], ["C", 0.6667, 1.0, 0.0706], ["C", 0.8333, 0.3333, 0.0706], ["C", 0.0, 0.6667, 0.0706], ["C", 0.0, 0.1667, 0.0706], ["Si", 0.1667, 0.5, 0.1131], ["Si", 0.3333, 0.8333, 0.1131], ["Si", 0.1667, 1.0, 0.1131], ["Si", 0.3333, 0.3333, 0.1131], ["Si", 0.5, 0.6667, 0.1131], ["Si", 0.5, 0.1667, 0.1131], ["Si", 0.6667, 0.5, 0.1131], ["Si", 0.8333, 0.8333, 0.1131], ["Si", 0.6667, 1.0, 0.1131], ["Si", 0.8333, 0.3333, 0.1131], ["Si", 0.0, 0.6667, 0.1131], ["Si", 0.0, 0.1667, 0.1131], ["C", 0.1667, 0.6667, 0.1273], ["C", 0.3333, 0.0, 0.1273], ["C", 0.1667, 0.1667, 0.1273], ["C", 0.3333, 0.5, 0.1273], ["C", 0.5, 0.8333, 0.1273], ["C", 0.5, 0.3333, 0.1273], ["C", 0.6667, 0.6667, 0.1273], ["C", 0.8333, 0.0, 0.1273], ["C", 0.6667, 0.1667, 0.1273], ["C", 0.8333, 0.5, 0.1273], ["C", 0.0, 0.8333, 0.1273], ["C", 0.0, 0.3333, 0.1273], ["Si", 0.1667, 0.6667, 0.1697], ["Si", 0.3333, 0.0, 0.1697], ["Si", 0.1667, 0.1667, 0.1697], ["Si", 0.3333, 0.5, 0.1697], ["Si", 0.5, 0.8333, 0.1697], ["Si", 0.5, 0.3333, 0.1697], ["Si", 0.6667, 0.6667, 0.1697], ["Si", 0.8333, 0.0, 0.1697], ["Si", 0.6667, 0.1667, 0.1697], ["Si", 0.8333, 0.5, 0.1697], ["Si", 0.0, 0.8333, 0.1697], ["Si", 0.0, 0.3333, 0.1697], ["C", 1.0, 0.5, 0.1837], ["C", 0.1667, 0.8333, 0.1837], ["C", 0.0, 0.0, 0.1837], ["C", 0.1667, 0.3333, 0.1837], ["C", 0.3333, 0.6667, 0.1837], ["C", 0.3333, 0.1667, 0.1837], ["C", 0.5, 0.5, 0.1837], ["C", 0.6667, 0.8333, 0.1837], ["C", 0.5, 1.0, 0.1837], ["C", 0.6667, 0.3333, 0.1837], ["C", 0.8333, 0.6667, 0.1837], ["C", 0.8333, 0.1667, 0.1837], ["Si", 1.0, 0.5, 0.2262], ["Si", 0.1667, 0.8333, 0.2262], ["Si", 0.0, 0.0, 0.2262], ["Si", 0.1667, 0.3333, 0.2262], ["Si", 0.3333, 0.6667, 0.2262], ["Si", 0.3333, 0.1667, 0.2262], ["Si", 0.5, 0.5, 0.2262], ["Si", 0.6667, 0.8333, 0.2262], ["Si", 0.5, 1.0, 0.2262], ["Si", 0.6667, 0.3333, 0.2262], ["Si", 0.8333, 0.6667, 0.2262], ["Si", 0.8333, 0.1667, 0.2262], ["C", 0.1667, 0.6667, 0.2404], ["C", 0.3333, 0.0, 0.2404], ["C", 0.1667, 0.1667, 0.2404], ["C", 0.3333, 0.5, 0.2404], ["C", 0.5, 0.8333, 0.2404], ["C", 0.5, 0.3333, 0.2404], ["C", 0.6667, 0.6667, 0.2404], ["C", 0.8333, 0.0, 0.2404], ["C", 0.6667, 0.1667, 0.2404], ["C", 0.8333, 0.5, 0.2404], ["C", 0.0, 0.8333, 0.2404], ["C", 0.0, 0.3333, 0.2404], ["H", 0.1667, 0.6667, 0.2644], ["H", 0.3333, 0.0, 0.2644], ["H", 0.1667, 0.1667, 0.2644], ["H", 0.3333, 0.5, 0.2644], ["H", 0.5, 0.8333, 0.2644], ["H", 0.5, 0.3333, 0.2644], ["H", 0.6667, 0.6667, 0.2644], ["H", 0.8333, 0.0, 0.2644], ["H", 0.6667, 0.1667, 0.2644], ["H", 0.8333, 0.5, 0.2644], ["H", 0.0, 0.8333, 0.2644], ["H", 0.0, 0.3333, 0.2644], ["O", 0.349, 0.683, 0.652], ["O", 0.2026, 0.637, 0.7007], ["O", 0.8759, 0.9079, 0.863], ["O", 0.2018, 0.3833, 0.7505], ["N", 0.0528, 0.1977, 0.9063], ["Al", 0.0779, 0.6468, 0.6759], ["O", 0.9257, 0.5885, 0.7008], ["O", 0.8457, 0.9861, 0.7022], ["O", 0.6953, 0.1857, 0.7044], ["O", 0.0753, 0.4606, 0.9136], ["O", 0.464, 0.9611, 0.9641], ["Al", 0.8969, 0.5897, 0.9411], ["N", 0.9928, 0.0166, 0.6509], ["O", 0.6463, 0.1778, 0.8512], ["Al", 0.1974, 0.8046, 0.8497], ["O", 0.9716, 0.8407, 0.741], ["Si", 0.7195, 0.2204, 0.7417], ["Al", 0.1609, 0.4878, 0.8491], ["Al", 0.6306, 0.1026, 0.8906], ["O", 0.3147, 0.8109, 0.9142], ["Al", 0.1777, 0.4527, 0.7135], ["O", 0.3872, 0.06, 0.7071], ["O", 0.5608, 0.383, 0.8083], ["O", 0.2579, 0.3061, 0.7971], ["N", 0.3005, 0.1607, 0.7529], ["O", 0.3763, 0.5956, 0.9116], ["O", 0.1688, 0.0279, 0.906], ["O", 0.1513, 0.8001, 0.6532], ["Al", 0.6952, 0.8171, 0.8798], ["Si", 0.8508, 0.0502, 0.7763], ["O", 0.3464, 0.9791, 0.8621], ["O", 0.5101, 0.1508, 0.9101], ["Si", 0.1539, 0.1498, 0.6653], ["Al", 0.4779, 0.0473, 0.8337], ["O", 0.3837, 0.1018, 0.8067], ["Si", 0.4865, 0.4869, 0.6906], ["Al", 0.2673, 0.7563, 0.781], ["O", 0.1934, 0.3655, 0.9613], ["O", 0.6527, 0.5631, 0.7019], ["Al", 0.9987, 0.5688, 0.7981], ["O", 0.1794, 0.1334, 0.8456], ["O", 0.5055, 0.4965, 0.6535], ["O", 0.1721, 0.3053, 0.6525], ["Al", 0.4074, 0.7526, 0.8889], ["Si", 0.9768, 0.3005, 0.8981], ["N", 0.5213, 0.692, 0.8573], ["O", 0.4919, 0.902, 0.8226], ["O", 0.0002, 0.8984, 0.8014], ["O", 0.1746, 0.8228, 0.9632], ["Si", 0.8943, 0.7981, 0.7747], ["Al", 0.6763, 0.6907, 0.9418], ["Al", 0.5142, 0.3077, 0.9346], ["Al", 0.1988, 0.2402, 0.8791], ["Al", 0.359, 0.1239, 0.8873], ["O", 0.2713, 0.4137, 0.8615], ["Al", 0.9853, 0.8808, 0.8949], ["O", 0.305, 0.6694, 0.9631], ["O", 0.8239, 0.17, 0.9635], ["O", 0.7193, 0.3637, 0.657], ["Al", 0.5146, 0.0278, 0.6908], ["O", 0.0196, 0.1113, 0.759], ["N", 0.0753, 0.4436, 0.8104], ["Al", 0.9017, 0.2897, 0.8234], ["O", 0.9241, 0.6931, 0.9077], ["O", 0.8311, 0.3942, 0.7478], ["O", 0.8332, 0.1495, 0.6535], ["Al", 0.232, 0.4688, 0.7887], ["N", 0.021, 0.0558, 0.9599], ["O", 0.5147, 0.0302, 0.6522], ["O", 0.6486, 0.811, 0.964], ["Al", 0.2297, 0.5084, 0.9361], ["Al", 0.6957, 0.4049, 0.7809], ["Al", 0.7659, 0.5396, 0.6781], ["O", 0.4836, 0.8551, 0.6996], ["O", 0.6941, 0.8608, 0.6513], ["Al", 0.8917, 0.0682, 0.9334], ["O", 0.0608, 0.8374, 0.8609], ["Si", 0.3219, 0.1619, 0.7141], ["N", 0.583, 0.2145, 0.762], ["O", 0.8273, 0.6779, 0.9638], ["N", 0.374, 0.5463, 0.7014], ["Al", 0.9385, 0.5885, 0.7412], ["O", 0.8714, 0.1235, 0.8087], ["N", 0.3615, 0.3029, 0.907], ["O", 0.774, 0.112, 0.7543], ["O", 0.2921, 0.1433, 0.6508], ["O", 0.6316, 0.2831, 0.9657], ["N", 0.6438, 0.6251, 0.9012], ["Si", 0.8372, 0.993, 0.6668], ["O", 0.3509, 0.9248, 0.7641], ["Si", 0.4063, 0.0931, 0.7694], ["O", 0.7872, 0.8759, 0.773], ["Al", 0.3641, 0.252, 0.8223], ["O", 0.3425, 0.1909, 0.9615], ["Al", 0.1877, 0.1687, 0.9357], ["O", 0.9987, 0.4862, 0.6525], ["N", 0.7345, 0.4359, 0.9224], ["Al", 0.0228, 0.9522, 0.8381], ["Si", 0.428, 0.7296, 0.8301], ["O", 0.9802, 0.3393, 0.8617], ["N", 0.847, 0.6137, 0.7762], ["O", 0.8404, 0.6678, 0.6507], ["O", 0.4255, 0.3218, 0.701], ["Al", 0.9889, 0.9955, 0.7232], ["Al", 0.4464, 0.5167, 0.8852], ["O", 0.7607, 0.508, 0.8613], ["Si", 0.756, 0.556, 0.8948], ["N", 0.8043, 0.1982, 0.91], ["Al", 0.7775, 0.2951, 0.9418], ["O", 0.9542, 0.4876, 0.9631], ["O", 0.1442, 0.7432, 0.8116], ["Si", 0.3734, 0.6958, 0.6884], ["O", 0.8078, 0.387, 0.812], ["N", 0.1527, 0.1202, 0.7024], ["O", 0.0005, 0.3442, 0.7022], ["O", 0.1007, 0.6225, 0.7606], ["N", 0.3612, 0.6553, 0.7954], ["O", 0.8222, 0.8872, 0.9166], ["Al", 0.8569, 0.3032, 0.6781], ["O", 0.46, 0.2621, 0.856], ["Al", 0.6479, 0.3542, 0.841], ["Si", 0.1977, 0.2324, 0.7636], ["Si", 0.3202, 0.8286, 0.949], ["O", 0.5374, 0.5095, 0.9615], ["O", 0.5894, 0.9175, 0.8903], ["N", 0.272, 0.6838, 0.8568]]}, "definitions": "The barrier for holes is the channel's valence edge less the insulator's, and that for electrons is the insulator's conduction edge less the channel's. By our own rule, the glass's valence edge passes over one filled level for every 20 anions, which in oxides usually puts it 0.2 to 0.7 eV under the highest, and with nitrogen can put it further. Its conduction edge passes over up to as many empty levels that are spread over fewer than ten atoms.", "run_times": ["r²SCAN and HSE06 on the channel's crystal (8 atoms): 8 s on 16 vCPUs (Intel Xeon).", "melt, quench and vibrations of the glass with PET-MAD, 6 runs (125 atoms): 2,406 to 3,298 s each on 4 vCPUs (AMD EPYC).", "r²SCAN relaxation of the glass in the DFT code, 6 runs (125 atoms): 117 to 375 s each on 16 vCPUs (AMD EPYC, Intel Xeon).", "levels of the glass in the DFT code, once with HSE06 and twice with dielectric-dependent PBE0, 6 runs (125 atoms): 243 to 320 s each on 16 vCPUs (AMD EPYC, Intel Xeon).", "melt and quench of the insulator on the channel with PET-MAD, 10 runs (294 atoms): 1,476 to 3,070 s each on 16 vCPUs (AMD EPYC).", "r²SCAN relaxation of the stack in the DFT code, 10 runs (390 atoms): 144 to 233 s each on 16 vCPUs (AMD EPYC, Intel Xeon)."]}